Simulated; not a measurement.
{"formula": "MgIn2VO6", "space_group": "P1", "property": "refractive index and optical absorption", "method": {"name": "r²SCAN+U by independent particles, moved to HSE06's gap, without excitons, local fields, phonons or spin–orbit coupling", "program": "dft", "known_error": "We have no test on magnets, and in our tests on 54 other crystals with direct gaps over 1.2 eV, it missed the refractive index measured below the gap by 3% on average."}, "notes": ["Spin–orbit coupling, which is left out, may change the gap and this spectrum.", "The onsets share the error of HSE06's gap. In our tests on seven magnetic oxides of Ti or V, HSE06's gap was 0.9 to 2.2 eV wider than the measured one.", "Coordinates of k are in the reciprocal axes of the conventional cell.", "The remaining notes are on the crystal's structure and ground state.", "r²SCAN+U can choose the wrong magnetic order, or give one to a crystal that really has none.", "A U can give moments to a compound with one d electron that really has none, as it does the metal SrVO₃, and VO₂, whose ions really pair."], "caution": "Some of these results are doubtful; see the notes after them.", "values": {"refractive_index_at_long_wavelengths": 2.07, "electronic_permittivity": 4.28, "refractive_index_at_589_nm": 2.14, "refractive_index_at_589_nm_by_polarisation": {"at 46° from c": 2.06, "at 12° from b": 2.14, "at 26° from a": 2.21}, "birefringence_at_long_wavelengths": 0.125, "birefringence_at_589_nm": 0.144, "abbe_number": 17, "onset_of_direct_absorption_at_1_per_μm_eV": 2.83, "onset_above_band_gap_eV": 0.17, "onset_of_direct_absorption_at_10_per_μm_eV": 4.55, "direct_absorption_at_589_nm_per_μm": 0, "efficiency_of_an_ideal_solar_cell_0.5_μm_thick_by_direct_absorption_percent": 5.0}, "structure": {"cell": {"a": 5.227, "b": 5.296, "c": 5.541, "alpha": 61.62, "beta": 89.63, "gamma": 60.68}, "sites": [["Mg", "1a", 0, 0, 0], ["In", "1a", 0.2897, 0.4306, 0.8494], ["In", "1a", 0.78, 0.4452, 0.3431], ["V", "1a", 0.4955, 0.0069, 0.4854], ["O", "1a", 0.1293, 0.5046, 0.1973], ["O", "1a", 0.2446, 0.9206, 0.6848], ["O", "1a", 0.3777, 0.9257, 0.1981], ["O", "1a", 0.6217, 0.1654, 0.6892], ["O", "1a", 0.7024, 0.1791, 0.2002], ["O", "1a", 0.8607, 0.5446, 0.6773]], "relaxed_in": "r²SCAN+U (U = 1 eV on V)", "starting_structure": "a calculated one from the Alexandria database"}, "ground_state": {"method": "r²SCAN+U", "program": "dft", "energy_above_hull_meV_per_atom": 65, "magnetic_order": "ferromagnetic", "kind_of_order_is_decided_in_this_method": false}, "notes_on_the_results": {"notes": ["Every transition is moved up by 1.59 eV, which makes the least direct gap 2.81 eV, as in HSE06. The band gap in HSE06 is 2.66 eV, and without phonons nothing is absorbed between the two.", "The transition across r²SCAN+U's least direct gap, at a point near k = (0.53, 0.41, 0.32), is weak: its Kane energy 2|p|²/m is 0.03 eV, as a mean over polarisations. No transition at that point up to 3.0 eV higher has a mean Kane energy of 1 eV.", "Some polarisation reaches 1 per μm at 2.81 eV, and at 3.08 eV all of them do, a spread of 0.27 eV. The first polarisation lies at 34° from b and the last at 38° from c, 83° apart.", "Up to 10 eV, the mean ε₂, smoothed by 0.1 eV, has peaks of 0.77 at 3.2 eV and 5.7 at 8.1 eV.", "Sunlight (AM1.5G) offers 4.4 mA/cm² above the band gap of 2.66 eV, of which a film 500 nm thick on a mirror, with no reflection at its front, absorbs 2.3 by direct transitions. With only the radiative loss of a perfect absorber with that gap, a film's efficiency would be 5.0%. That is as uncertain as the absorption near the edge.", "The shift exceeds the gap that it corrects, so the strength of the absorption near the edge is uncertain. Where that absorption is strong, the index is uncertain too, even at long wavelengths. In a magnet one shift for all transitions is crude, and those within an ion's own shell, which colour many such crystals, are missing.", "The remaining notes are on the crystal's structure and ground state.", "The magnetic order is undecided, since the lowest states are too close to rank with confidence.", "The gap depends on the order: in r²SCAN+U and on the same k-points, another state, with opposed spins and no net moment, has a gap that is 0.15 eV wider."]}, "run_times": {"this_property": ["HSE06 single point with band energies (10 atoms, 4×4×4 k-mesh, bands at 4 k-points, spin-polarised): 34 s on 16 vCPUs (AMD EPYC).", "r²SCAN+U single point with independent-particle optics (10 atoms, 384 k-points, 192-point k-mesh for the optics, 75 bands, k·p interpolation between the k-points, spin-polarised): 58 s on 16 vCPUs (AMD EPYC).", "r²SCAN+U single point with independent-particle optics (10 atoms, 384 k-points, 1 k-point for the optics, 18 empty bands, spin-polarised): 68 s on 16 vCPUs (AMD EPYC).", "Together these used 43 vCPU-minutes."]}}